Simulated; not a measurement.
{"title": "Selective deposition: H₂ [hydrogen] on what Mo(CO)₆ [hexacarbonylmolybdenum] leaves on Cu₂O(100) with 5.6 bridging OH per nm² (a model of copper's native oxide)", "notation": "A star marks what is bound to the surface. CO is carbonyl. Where an atom is called the face's, it may be the fragment's.", "series": [{"series": "Selective deposition: H₂ [hydrogen] on what Mo(CO)₆ [hexacarbonylmolybdenum] leaves on each surface", "what_changes": "the surface"}, {"series": "Selective deposition: H₂ [hydrogen] on what each precursor leaves on Cu₂O(100) with 5.6 bridging OH per nm² (a model of copper's native oxide)", "what_changes": "the precursor"}, {"series": "Selective deposition: each co-reactant on what Mo(CO)₆ [hexacarbonylmolybdenum] leaves on Cu₂O(100) with 5.6 bridging OH per nm² (a model of copper's native oxide)", "what_changes": "the co-reactant"}], "method": {"slab": "The slab was cut from the bulk crystal, with 4 planes of Cu, and an H on each outer O of both sides, so that every Cu is Cu(I) with two bonds. The whole slab was relaxed, and its lower half then held. Three anneals of 1.5 ps from 550 K in r²SCAN+rVV10 found no lower form. It carries the product of the fastest first reaction that was found, Mo(CO)₆ → Mo(CO)₅* + CO. For this record DFT relaxed all but the 56 held atoms of the slab's 131 (Cu₆₄MoC₅H₁₆O₄₅), in a periodic cell of 11.96 by 11.96 Å at 90° (1.43 nm²) that is 30 Å high.", "dft": "Plane-wave PAW DFT, with a cutoff of 540 eV (around which the plane waves fade out), the Γ point alone, Gaussian smearing of 0.01 eV and a dipole correction. Each gas is one molecule in a box, at the same cutoff. Structures were converged on r²SCAN+rVV10's own forces, to 0.03 eV/Å unless a doubt says otherwise, by our optimiser, in which a learned potential only chooses the next point. Each energy is then a single point with a search for lower electronic states, magnetic ones included. The values in HSE06-D3(BJ), optB88-vdW and rev-vdW-DF2 are such single points on r²SCAN+rVV10's structures, and not those methods' own minima or saddles. ωB97M-V was run only where r²SCAN+rVV10 gives the slab a gap of over 1.2 eV in all the states concerned.", "search_for_poses": "The bound state is the lowest unreacted one that the searches for reactions met, so only places near the reacting sites were tried.", "search_for_reactions": "The sorts of reaction were chosen by rule, from the molecule's groups and the face's sites. Each was searched with the potential PET-MAD (PET-MAD-S 1.6, learned from r²SCAN without spin), with D3(BJ) added, from many docked starts at a few sites of each kind, by climbing from half-made bonds and by driving them. A second search with a learned potential proposed further paths. DFT followed the likeliest paths of the likeliest sorts, going by their tops and by how firmly their products are held. A product is its own path's, and a lower one may lie at another site. A saddle has a negative curvature in DFT, and was followed down on both sides. No barrier was searched for between the gas, the bound state and a path's own start. A lower path, or another reaction altogether, may exist.", "warnings": "The optimiser's points go through the program's interface for dynamics, which can warn of a trajectory's energy whenever the search jumps to an unrelated structure. A real change of electronic state at a given structure shows against its single point, and is then listed as a doubt.", "states": "All of these are r²SCAN+rVV10's, unless a key names another method. An atom's number is its place in the cell, and a bonded neighbour is any atom within about 1.3 times the sum of the covalent radii, which at a saddle can be a mere contact. Energies count from the surface before the step, with any arriving gas far away. An imaginary wavenumber is from DFT's curvature along a direction that the optimiser's model gave, so its size is a lower limit. A slab's gap and edges are those of the whole thin slab at its k-points, surface states and underside included, so they aren't the material's own. Where a molecule has no bound empty level, its LUMO is a state of its box. The dipole is the whole cell's, and is positive where its positive end is on top. Lists of vibrations hold the other atoms still, and so can give a smaller imaginary one. Positions are those of the molecule and the atoms that hold it, with the vacuum along +z."}, "known_errors": ["This method's transition states missed our check against measurements: r²SCAN+rVV10 put 18 of 19, mostly of small molecules on silicon and metals, lower against the gas than experiments do, and was off by 0.38 eV on average (76% of their mean size, or 3.7 decades in a rate at 250 °C), and rev-vdW-DF2 by 0.30 eV (59%). A second check judged r²SCAN+rVV10's mean errors by pass marks that we fixed beforehand. Its measurements are mostly of small molecules, and its desorptions mostly of weakly bound ones, near 200 K. The 55 free-energy barriers to desorption from metals were 22% off, mostly too high, which passes, but is no better than guessing one value for all (rev-vdW-DF2 was 30% off, mostly too low, and misses). Without Au and Ag r²SCAN+rVV10's error is 32%, which would miss. The 31 on bare oxides and graphite were 18% off, which passes (rev-vdW-DF2 was 29% off, and misses). The 20 prefactors of desorption were 1.5 decades off, mostly too high, which only just passes, but is no better than guessing one value for all. The 16 free-energy barriers to a first reaction on metals were 26% off, mostly too low, which misses (rev-vdW-DF2 was 26% off, mostly too low, and misses). The 14 free-energy barriers to a layer's decomposition on metals were 51% off, mostly too high, which misses, and is no better than guessing one value for all (rev-vdW-DF2 was 50% off, and misses). The worst was four times too high, in a perfect layer that left its fragments no free site, and 3 more layers gave no value. The 10 chances that a precursor reacts at a collision were 4.2 decades off, too high in 8, which misses, and is no better than guessing one value for all (rev-vdW-DF2 was 4.0 decades off, too high in 8, and misses). About half of those references are our estimates from the dose that saturates a face, whereas the calculation is for its best site. The 12 chances that H₂ or CH₄ reacts at a collision with a metal were 1.6 decades off, too high in 12, which passes (rev-vdW-DF2 was 1.0 decades off, too high in 10, and passes). The 43 full layers' densities were 27% off, which misses. On metals the outcome was right for 42 of 43 molecules that react on heating, and 18 of 27 that leave whole, which misses. Another 5 of its slowest cases hadn't ended. No rate was checked for a precursor of Mo, Ru or Hf, on a native oxide, or for any precursor on a layer.", "In r²SCAN+rVV10, 39 bound states moved by 0.02 eV on average (1% of the binding), and by 0.2 eV at most. The tops of 34 fastest reactions moved by 0.11 eV (11% of the barrier): four were lower by 0.1 to 0.5 eV, and three were higher, the worst by 0.8 and 1.2 eV. Once a slower reaction's top fell by 0.5 eV, which made it the fastest. Both searches share their potentials and their rules for sites, so they can miss the same path.", "Outside the rates, energies are electronic ones, extrapolated to no smearing, with no zero-point, thermal or entropy terms and no spin–orbit coupling. They hold for this slab and coverage, and the slab's size wasn't varied for this case.", "The face is one ideal slab, without steps, defects or impurities other than any that its description names, and it carries one such molecule in each cell.", "These are calculated steps on ideal slabs, and no forecast of whether or where a film grows, even where the methods agree. A rule that we built on such steps called 22 of 50 published cases of selective deposition rightly (44%), where always saying “no selectivity” gets 25."], "doubts": ["A real native oxide is disordered, can have Cu(II) at its top, and has the metal beneath it. This slab has none of those, and no Cu that lacks a bond.", "Some of these results are doubtful; see the notes after them."], "binding": {"value": {"quantity": "adsorption energy, which is negative where it binds. With its sign turned it's the barrier to desorption, if none lies in the way of adsorption", "eV": {"r²SCAN+rVV10": -0.09, "HSE06-D3(BJ)": -0.11, "optB88-vdW": -0.1, "rev-vdW-DF2": -0.08}, "agreement": "The slab's 4 methods with dispersion agree on the sign, and span 0.03 eV, about a value near zero."}, "held_by": "no bond or hydrogen bond, going by distances", "shortest_distances_Å": {"its H to the face's Cu": 2.9}, "states": {"the surface alone": {"bonded_neighbours_Å": {"Cu89": "O76 1.84, O97 1.85, Cu81 2.83", "H120": "O104 0.96"}, "bader_charges_e": {"Cu89": 0.59, "H120": 0.58}, "gap_eV": {"r²SCAN+rVV10": 1.1, "HSE06-D3(BJ)": 2.29}, "band_edges_from_the_vacuum_eV": {"r²SCAN+rVV10": {"highest_filled": -4.87, "lowest_empty": -3.77}, "HSE06-D3(BJ)": {"highest_filled": -5.61, "lowest_empty": -3.32}}, "dipole_e_Å": -0.56}, "the free molecule": {"bonded_neighbours_Å": {"H132": "H133 0.74", "H133": "H132 0.74"}, "bader_charges_e": {"H132": 0.0, "H133": 0.0}, "homo_lumo_gap_eV": {"r²SCAN+rVV10": 10.91, "HSE06-D3(BJ)": 11.49}}, "the bound molecule": {"bonded_neighbours_Å": {"Cu89": "O76 1.84, O97 1.85, Cu81 2.83", "H120": "O104 0.96", "H132": "H133 0.75", "H133": "H132 0.75"}, "bader_charges_e": {"Cu89": 0.6, "H120": 0.59, "H132": 0.0, "H133": 0.0, "sum over the atoms from the gas": -0.01}, "gap_eV": {"r²SCAN+rVV10": 1.1, "HSE06-D3(BJ)": 2.29}, "dipole_e_Å": -0.55}}, "vibrations": {"method": "r²SCAN+rVV10, harmonic, with imaginary wavenumbers written as negative", "moving_atoms": "H2", "zero_point_energy_less_the_reactants_eV": 0.04, "wavenumbers_per_cm": [4331, 379, 179, 110, 66, -52]}, "positions_Å": "O76 2.97 2.99 12.98; Cu81 3.04 7.41 13.85; Cu89 2.99 4.58 13.90; O97 2.93 6.02 15.06; O104 -0.31 2.98 15.08; H120 0.37 2.99 15.76; H132 2.18 2.99 17.06; H133 2.38 3.44 16.49"}, "reactions": [{"sort": "displacement of the whole fragment from the face", "equation": "Mo(CO)₅* + H₂ → Mo(CO)₅(H₂), which leaves the face", "reacting_bonds": {"where_the_path's_search_began": "at the grafted Mo", "bonds_to_form": ["Mo121–H133"], "bonds_to_break": ["Mo121–O102"], "pairs_that_the_search_drew_together": ["Mo121–H132"], "bonds_free_to_break_or_stay": ["H132–H133"]}, "outcome": "One saddle was found on the path. DFT relaxed another start at this site to a minimum with the by-product still adsorbed, and that gives the products on the surface. No way to it was joined. The by-product was then taken away and the rest relaxed by DFT, with no saddle for its leaving searched for.", "values": [{"quantity": "barrier, from the bound molecule to the highest saddle", "eV": {"r²SCAN+rVV10": 0.77, "HSE06-D3(BJ)": 0.82, "optB88-vdW": 0.76, "rev-vdW-DF2": 0.71}, "agreement": "The slab's 4 methods with dispersion span 0.11 eV, or 14% of r²SCAN+rVV10's value."}, {"quantity": "energy of the highest saddle, from the reactants apart", "eV": {"r²SCAN+rVV10": 0.68, "HSE06-D3(BJ)": 0.71, "optB88-vdW": 0.66, "rev-vdW-DF2": 0.63}, "agreement": "The slab's 4 methods with dispersion agree on the sign, and span 0.08 eV, or 12% of r²SCAN+rVV10's value."}, {"quantity": "reaction energy with all the products on the surface, from the reactants apart", "eV": {"r²SCAN+rVV10": 0.18, "HSE06-D3(BJ)": 0.22, "optB88-vdW": 0.19, "rev-vdW-DF2": 0.16}, "agreement": "The slab's 4 methods with dispersion agree on the sign, and span 0.06 eV, or 33% of r²SCAN+rVV10's value."}, {"quantity": "reaction energy with the by-product in the gas, from the reactants apart", "eV": {"r²SCAN+rVV10": 0.9, "HSE06-D3(BJ)": 1.05, "optB88-vdW": 0.92, "rev-vdW-DF2": 0.68}, "agreement": "The slab's 4 methods with dispersion agree on the sign, and span 0.37 eV, or 41% of r²SCAN+rVV10's value."}, {"quantity": "desorption energy of the by-product, which includes the surface's relaxation afterwards, with no barrier searched for", "eV": {"r²SCAN+rVV10": 0.72, "HSE06-D3(BJ)": 0.83, "optB88-vdW": 0.73, "rev-vdW-DF2": 0.52}, "agreement": "The slab's 4 methods with dispersion agree on the sign, and span 0.31 eV, or 43% of r²SCAN+rVV10's value."}], "notes": ["HSE06-D3(BJ)'s values are less sure, since the program warned of the path's end, the leaving gas and the products together on the surface (dispersion reference change)."], "states": [{"state": "the path's start", "is": "a minimum", "energy_eV": -0.09, "lengths_Å": {"Mo121–H133": 6.25, "Mo121–O102": 2.31, "Mo121–H132": 6.54, "H132–H133": 0.75}, "bonded_neighbours_Å": {"O102": "H118 0.97, Cu94 1.88, Cu86 1.88, Mo121 2.31", "Mo121": "C130 1.96, C122 2.03, C126 2.04, C124 2.04, C128 2.06, O102 2.31", "H132": "H133 0.75", "H133": "H132 0.75"}, "bader_charges_e": {"O102": -1.2, "Mo121": 1.47, "H132": 0.0, "H133": 0.0, "sum over the atoms from the gas": -0.01}, "gap_eV": {"r²SCAN+rVV10": 1.1, "HSE06-D3(BJ)": 2.29}, "dipole_e_Å": -0.55}, {"state": "the saddle", "is": "a saddle", "energy_eV": 0.68, "lengths_Å": {"Mo121–H133": 2.7, "Mo121–O102": 3.02, "Mo121–H132": 2.37, "H132–H133": 0.77}, "angles_deg": {"O102–Mo121–H133": 47, "H132–H133–Mo121": 57}, "imaginary_wavenumber_per_cm": 151, "bonded_neighbours_Å": {"O102": "H118 0.97, Cu86 1.87, Cu94 1.87", "Mo121": "C130 1.93, C122 2.03, C124 2.04, C126 2.05, C128 2.06", "H132": "H133 0.77", "H133": "H132 0.77"}, "bader_charges_e": {"O102": -1.16, "Mo121": 1.41, "H132": -0.05, "H133": 0.01}, "gap_eV": {"r²SCAN+rVV10": 1.13, "HSE06-D3(BJ)": 2.27}, "dipole_e_Å": -0.47}, {"state": "the path's end", "is": "a minimum", "energy_eV": 0.34, "lengths_Å": {"Mo121–H133": 1.97, "Mo121–O102": 3.8, "Mo121–H132": 1.94, "H132–H133": 0.81}, "bonded_neighbours_Å": {"O102": "H118 0.97, Cu86 1.86, Cu94 1.86", "Mo121": "H132 1.94, H133 1.97, C130 1.99, C122 2.03, C124 2.04, C126 2.05, C128 2.06", "H132": "H133 0.81, Mo121 1.94", "H133": "H132 0.81, Mo121 1.97"}, "bader_charges_e": {"O102": -1.16, "Mo121": 1.38, "H132": -0.07, "H133": 0.04}, "gap_eV": {"r²SCAN+rVV10": 1.15, "HSE06-D3(BJ)": 2.4}, "dipole_e_Å": -0.28}, {"state": "the products together on the surface", "bonded_neighbours_Å": {"O102": "H118 0.97, Cu86 1.85, Cu94 1.85", "Mo121": "H133 1.93, H132 1.94, C130 2.00, C128 2.04, C126 2.04, C124 2.05, C122 2.05", "H132": "H133 0.81, Mo121 1.94", "H133": "H132 0.81, Mo121 1.93"}, "bader_charges_e": {"O102": -1.16, "Mo121": 1.39, "H132": -0.04, "H133": 0.01}, "gap_eV": {"r²SCAN+rVV10": 1.16, "HSE06-D3(BJ)": 2.4}, "dipole_e_Å": -0.41}, {"state": "the product without its by-product", "bonded_neighbours_Å": {"O102": "H118 0.97, Cu86 1.85, Cu94 1.85"}, "bader_charges_e": {"O102": -1.16}, "gap_eV": {"r²SCAN+rVV10": 1.15, "HSE06-D3(BJ)": 2.39}, "dipole_e_Å": 0.02}], "vibrations_at_its_top": {"method": "r²SCAN+rVV10, harmonic, with imaginary wavenumbers written as negative", "moving_atoms": "C5H5MoO6", "zero_point_energy_less_the_reactants_eV": 0.07, "wavenumbers_per_cm": [3935, 3671, 3635, 3631, 2120, 2042, 2000, 1989, 1976, 847, 834, 782, 694, 640, 618, 616, 611, 589, 579, 562, 553, 542, 523, 498, 482, 468, 428, 423, 411, 396, 386, 386, 364, 361, 339, 215, 186, 104, 102, 96, 87, 80, 71, 67, 56, 50, 34, 29, 20, 11, -176]}, "positions_Å": {"the saddle": "Cu86 0.08 10.37 13.83; Cu94 0.11 7.56 13.78; O102 0.22 8.95 15.03; H118 1.13 8.97 15.37; Mo121 -0.94 8.62 17.80; C122 -2.86 8.75 17.17; O123 -3.98 8.88 16.93; C124 -0.65 10.54 17.15; O125 -0.59 11.66 16.90; C126 -1.40 6.85 18.72; O127 -1.71 5.94 19.34; C128 1.00 8.55 18.51; O129 2.06 8.54 18.93; C130 -1.50 9.44 19.47; O131 -1.83 9.92 20.46; H132 -0.25 6.67 16.66; H133 -0.14 6.86 15.93", "the product without its by-product": "Cu86 0.02 10.39 13.88; Cu94 0.02 7.55 13.88; O102 0.00 8.97 15.06; H118 0.81 8.97 15.59"}}, {"sort": "displacement of the fragment's CO", "equation": "Mo(CO)₅* + H₂ → Mo(CO)₄(H₂)* + CO", "reacting_bonds": {"where_the_path's_search_began": "at the grafted Mo", "bonds_to_form": ["Mo121–H133"], "bonds_to_break": ["Mo121–C126"], "pairs_that_the_search_drew_together": ["Mo121–H132"], "bonds_free_to_break_or_stay": ["H132–H133"]}, "outcome": "Two saddles were found on the path.", "doubts": ["Some of these results are doubtful; see the notes after them."], "values": [{"quantity": "barrier, from the bound molecule to the highest saddle", "eV": {"r²SCAN+rVV10": 1.16, "HSE06-D3(BJ)": 1.38, "optB88-vdW": 1.23, "rev-vdW-DF2": 1.23}, "agreement": "The slab's 4 methods with dispersion span 0.22 eV, or 19% of r²SCAN+rVV10's value."}, {"quantity": "energy of the highest saddle, from the reactants apart", "eV": {"r²SCAN+rVV10": 1.07, "HSE06-D3(BJ)": 1.27, "optB88-vdW": 1.13, "rev-vdW-DF2": 1.15}, "agreement": "The slab's 4 methods with dispersion agree on the sign, and span 0.20 eV, or 19% of r²SCAN+rVV10's value."}, {"quantity": "reaction energy with all the products on the surface, from the reactants apart", "eV": {"r²SCAN+rVV10": 0.73, "HSE06-D3(BJ)": 0.98, "optB88-vdW": 0.9, "rev-vdW-DF2": 0.9}, "agreement": "The slab's 4 methods with dispersion agree on the sign, and span 0.25 eV, or 34% of r²SCAN+rVV10's value."}, {"quantity": "reaction energy with the by-product in the gas, from the reactants apart", "eV": {"r²SCAN+rVV10": 1.11, "HSE06-D3(BJ)": 1.09, "optB88-vdW": 1.2, "rev-vdW-DF2": 1.16}, "agreement": "The slab's 4 methods with dispersion agree on the sign, and span 0.11 eV, or 10% of r²SCAN+rVV10's value."}, {"quantity": "desorption energy of the by-product, which includes the surface's relaxation afterwards, with no barrier searched for", "eV": {"r²SCAN+rVV10": 0.38, "HSE06-D3(BJ)": 0.1, "optB88-vdW": 0.3, "rev-vdW-DF2": 0.25}, "agreement": "The slab's 4 methods with dispersion agree on the sign, and span 0.28 eV, or 74% of r²SCAN+rVV10's value."}], "notes": ["Where two minima follow each other on the path, the saddle between them wasn't located. They can differ in conformation or in bonding.", "HSE06-D3(BJ)'s values are less sure, since the program warned of the path's end and the surface after the step (dispersion reference change)."], "states": [{"state": "saddle 1", "is": "a saddle", "energy_eV": 1.07, "lengths_Å": {"Mo121–H133": 4.62, "Mo121–C126": 3.15, "Mo121–H132": 4.26, "H132–H133": 0.75}, "angles_deg": {"C126–Mo121–H133": 67, "H132–H133–Mo121": 57}, "imaginary_wavenumber_per_cm": 96, "bonded_neighbours_Å": {"Mo121": "C124 1.91, C130 1.94, C122 2.02, C128 2.05, O102 2.21", "C126": "O127 1.13", "H132": "H133 0.75", "H133": "H132 0.75"}, "bader_charges_e": {"Mo121": 1.38, "C126": 1.14, "H132": -0.02, "H133": 0.02}, "gap_eV": {"r²SCAN+rVV10": 1.13, "HSE06-D3(BJ)": 2.32}, "dipole_e_Å": -0.7}, {"state": "the path's end", "is": "a minimum", "energy_eV": 0.73, "lengths_Å": {"Mo121–H133": 2.02, "Mo121–C126": 4.47, "Mo121–H132": 2.02, "H132–H133": 0.79}, "bonded_neighbours_Å": {"Mo121": "C124 1.93, C130 1.95, C122 2.03, C128 2.05, H132 2.02, H133 2.02, O102 2.30", "C126": "O127 1.14, Cu88 2.12", "H132": "H133 0.79, Mo121 2.02", "H133": "H132 0.79, Mo121 2.02"}, "bader_charges_e": {"Mo121": 1.4, "C126": 0.98, "H132": -0.01, "H133": -0.01}, "gap_eV": {"r²SCAN+rVV10": 1.13, "HSE06-D3(BJ)": 2.35}, "dipole_e_Å": -0.48, "other_bonds_since_the_reactants": "Cu88–C126 formed"}, {"state": "the surface after the step", "is": "a minimum", "lengths_Å": {"Mo121–H133": 2.03, "Mo121–H132": 2.03, "H132–H133": 0.79}, "bonded_neighbours_Å": {"Mo121": "C124 1.94, C130 1.95, C122 2.03, C128 2.05, H132 2.03, H133 2.03, O102 2.29", "H132": "H133 0.79, Mo121 2.03", "H133": "H132 0.79, Mo121 2.03"}, "bader_charges_e": {"Mo121": 1.4, "H132": -0.02, "H133": -0.01}, "gap_eV": {"r²SCAN+rVV10": 1.11, "HSE06-D3(BJ)": 2.34}, "band_edges_from_the_vacuum_eV": {"r²SCAN+rVV10": {"highest_filled": -4.74, "lowest_empty": -3.62}, "HSE06-D3(BJ)": {"highest_filled": -5.47, "lowest_empty": -3.14}}, "dipole_e_Å": -0.45}], "notes_on_the_results": {"doubts": ["Another proposed path, which might be lower, came to nothing in DFT. A fragment took another site first."]}}], "rates": {"about": "Rates are by transition-state theory, from each named method's energies on r²SCAN+rVV10's structures, with a value for each temperature. The spread is the range of the methods' logarithms. rev-vdW-DF2 and optB88-vdW are close kin, so their agreement shows little. Gases are ideal, with their translation, rigid rotation, symmetry number and spin. Calculated vibrations are r²SCAN+rVV10's harmonic ones, of the whole molecule and of the surface's light atoms that it engages. A small imaginary one counts as real, and any under 50 cm⁻¹ is raised to that. Every site is taken to cover 0.2 nm², to match the calculated one, to ignore its neighbours and to trap each molecule that strikes it while it's empty. Desorption follows from that by detailed balance. “At once” marks a constant over kT/h, about 10¹³ s⁻¹, where this theory fails and no spread is given. A reaction's rate is how fast an unreacted site is converted for good, if that were its only reaction. A product can fall back until its by-product leaves, or until a further step uses it up, which is assumed to take a second. Only the time that a site spends unreacted is counted, so a rate can exceed that step's. The rate includes the wait for a molecule, so it can't exceed the collisions, and methods that all reach that limit may still differ on the barrier. Tunnelling, other conformers and a weakly bound molecule's free gliding are left out, so the spread isn't the whole error. These are single steps on an ideal face, and not rates of growth.", "celsius": [150, 250, 350, 450], "gas_pressure_Pa": 10, "log10_collisions_with_a_site_per_second": [5.3, 5.2, 5.2, 5.1], "the_whole_molecule": {"vibrations": "calculated", "entropy_of_adsorption_J_per_mol_K_at_250_C_and_1_bar": -59, "desorption": {"log10_prefactor_per_second_at_250_C": 12.1, "arrhenius_activation_energy_eV_at_250_C": {"r²SCAN+rVV10": 0.0, "optB88-vdW": 0.01, "HSE06-D3(BJ)": 0.02}, "log10_rate_constant_per_second": {"r²SCAN+rVV10": [12.0, 12.0, 12.0, 12.0], "rev-vdW-DF2": [12.2, 12.2, 12.1, 12.1], "optB88-vdW": [11.9, 11.9, 11.9, 11.9], "HSE06-D3(BJ)": [11.8, 11.9, 11.9, 11.9], "spread": [0.4, 0.3, 0.2, 0.2]}}, "log10_share_of_sites_taken_if_it_did_not_react": {"r²SCAN+rVV10": [-6.8, -6.8, -6.9, -6.9], "rev-vdW-DF2": [-6.9, -7.0, -7.0, -7.0], "optB88-vdW": [-6.6, -6.7, -6.8, -6.8], "HSE06-D3(BJ)": [-6.6, -6.7, -6.7, -6.8], "spread": [0.3, 0.3, 0.3, 0.2]}}, "reactions": [{"equation": "Mo(CO)₅* + H₂ → Mo(CO)₅(H₂), which leaves the face", "vibrations": "calculated", "over_its_transition_state_from_the_bound_molecule": {"log10_prefactor_per_second_at_250_C": 10.8, "arrhenius_activation_energy_eV_at_250_C": {"r²SCAN+rVV10": 0.77, "rev-vdW-DF2": 0.7, "optB88-vdW": 0.76, "HSE06-D3(BJ)": 0.81}, "log10_rate_constant_per_second": {"r²SCAN+rVV10": [1.7, 3.4, 4.6, 5.5], "rev-vdW-DF2": [2.5, 4.1, 5.1, 5.9], "optB88-vdW": [1.8, 3.6, 4.7, 5.6], "HSE06-D3(BJ)": [1.1, 3.0, 4.3, 5.2], "spread": [1.4, 1.1, 0.8, 0.7]}}, "log10_reverse_rate_constant_per_second": {"r²SCAN+rVV10": [6.8, 7.9, 8.6, 9.1], "rev-vdW-DF2": [7.2, 8.2, 8.9, 9.4], "optB88-vdW": [7.2, 8.2, 8.9, 9.4], "HSE06-D3(BJ)": [7.0, 8.0, 8.7, 9.3], "spread": [0.4, 0.3, 0.3, 0.3]}, "desorption_of_its_by_product": {"log10_prefactor_per_second_at_250_C": 17.0, "arrhenius_activation_energy_eV_at_250_C": {"r²SCAN+rVV10": 0.62, "rev-vdW-DF2": 0.41, "optB88-vdW": 0.63, "HSE06-D3(BJ)": 0.73}, "log10_rate_constant_per_second": {"r²SCAN+rVV10": [9.6, 11.0, 11.9, 12.6], "rev-vdW-DF2": [12.1, 13.0, "at once", "at once"], "optB88-vdW": [9.5, 10.9, 11.9, 12.5], "HSE06-D3(BJ)": [8.3, 10.0, 11.1, 11.9], "spread": [3.8, 3.0, null, null]}}, "log10_chance_that_a_colliding_molecule_reacts_before_it_leaves": {"r²SCAN+rVV10": [-10.3, -8.6, -7.4, -6.5], "rev-vdW-DF2": [-9.7, -8.1, -7.0, -6.2], "optB88-vdW": [-10.1, -8.4, -7.2, -6.4], "HSE06-D3(BJ)": [-10.7, -8.9, -7.6, -6.7], "spread": [1.0, 0.8, 0.6, 0.5]}, "log10_rate_per_site_per_second_if_it_were_the_only_reaction": {"r²SCAN+rVV10": [-5.1, -3.4, -2.2, -1.4], "rev-vdW-DF2": [-4.5, -2.9, -1.8, -1.0], "optB88-vdW": [-4.8, -3.2, -2.0, -1.2], "HSE06-D3(BJ)": [-5.4, -3.7, -2.5, -1.6], "spread": [0.9, 0.8, 0.7, 0.6]}}, {"equation": "Mo(CO)₅* + H₂ → Mo(CO)₄(H₂)* + CO", "vibrations": "calculated", "over_its_transition_state_from_the_bound_molecule": {"log10_prefactor_per_second_at_250_C": 13.0, "log10_rate_constant_per_second": {"r²SCAN+rVV10": [-0.8, 1.8, 3.6, 4.9], "rev-vdW-DF2": [-1.5, 1.2, 3.1, 4.5], "optB88-vdW": [-1.6, 1.2, 3.1, 4.4], "HSE06-D3(BJ)": [-3.4, -0.3, 1.9, 3.4], "spread": [2.6, 2.1, 1.7, 1.5]}}, "log10_rate_per_site_per_second_if_it_were_the_only_reaction": {"r²SCAN+rVV10": [-7.7, -5.1, -3.4, -2.1], "rev-vdW-DF2": [-8.5, -5.8, -4.1, -2.9], "optB88-vdW": [-8.4, -5.8, -4.1, -2.9], "HSE06-D3(BJ)": [-10.0, -6.9, -4.9, -3.4], "spread": [2.3, 1.8, 1.5, 1.3]}}]}, "notes_on_the_results": {"doubts": ["The fragment is taken as given. By r²SCAN+rVV10 at 250 °C and 10 Pa it forms at 10^-4.6 s⁻¹ for each site.", "D3's coefficients for Mo switch near these structures, by a step of about 0.11 eV for each such atom, so HSE06-D3(BJ)'s values are less sure."]}, "run_times": ["r²SCAN+rVV10 relaxation, with the learned potential PET-MAD choosing the steps, 11 runs (120 to 133 atoms): 117 to 447 s each on 16 vCPUs (AMD EPYC, Intel Xeon).", "r²SCAN+rVV10 single point, with a search for lower electronic states, 20 runs (120 to 133 atoms): 118 to 881 s each on 16 vCPUs (AMD EPYC, Intel Xeon).", "r²SCAN+rVV10 relaxation of a molecule in the DFT code, with the learned potential PET-MAD choosing the steps, 6 runs (2 to 13 atoms): 13 to 743 s each on 8 vCPUs (AMD EPYC, Intel Xeon).", "r²SCAN+rVV10 single point of a molecule in the DFT code, with a search for lower electronic states, 4 runs (2 to 13 atoms): 18 to 119 s each on 8 vCPUs (AMD EPYC, Intel Xeon).", "search for the step's paths with the learned potential PET-MAD and D3(BJ) (133 atoms): 4,486 s on 16 vCPUs (Intel Xeon).", "first guesses at the step's saddles with the learned potential PET-MAD and D3(BJ), 2 runs (133 atoms): 512 to 601 s each on 16 vCPUs (AMD EPYC).", "searches for saddles and their ends with a learned potential, and not DFT, 6 runs (133 atoms): 23 to 225 s each on one shared H100.", "turning groups about their bonds, with no energies, 2 runs: 2 to 3 s each on 4 vCPUs (AMD EPYC, Intel Xeon).", "checks of the proposed structures with the learned potential PET-MAD and D3(BJ), 2 runs (133 atoms): 195 to 465 s each on 8 vCPUs (AMD EPYC, Intel Xeon).", "search for the step's paths with the learned potential PET-MAD and D3(BJ) (133 atoms): 888 s on 32 vCPUs (Intel Xeon).", "r²SCAN+rVV10 search for saddles and their ends in the DFT code, with the learned potential PET-MAD choosing the steps, 2 runs (133 atoms): 1,014 to 4,567 s each on 32 vCPUs (AMD EPYC).", "anneals by molecular dynamics, and relaxations with a learned potential, and not DFT, 2 runs (120 to 131 atoms): 61 to 68 s each on one shared H100.", "rev-vdW-DF2 single point of a molecule in the DFT code, with a search for lower electronic states, 4 runs (2 to 13 atoms): 10 to 66 s each on 8 vCPUs (AMD EPYC, Intel Xeon).", "optB88-vdW single point of a molecule in the DFT code, with a search for lower electronic states, 4 runs (2 to 13 atoms): 10 to 71 s each on 8 vCPUs (AMD EPYC, Intel Xeon).", "HSE06-D3(BJ) single point of a molecule in the DFT code, with a search for lower electronic states, 2 runs (2 atoms): 9 to 28 s each on 8 vCPUs (AMD EPYC, Intel Xeon).", "rev-vdW-DF2 single point, with a search for lower electronic states, 3 runs (120 to 133 atoms): 54 to 214 s each on 16 vCPUs (AMD EPYC).", "optB88-vdW single point, with a search for lower electronic states, 3 runs (120 to 133 atoms): 80 to 141 s each on 16 vCPUs (AMD EPYC, Intel Xeon).", "HSE06-D3(BJ) single point, with a search for lower electronic states, 3 runs (120 to 133 atoms): 436 to 1,087 s each on 16 vCPUs (AMD EPYC, Intel Xeon).", "rev-vdW-DF2 single points on 5 structures in the DFT code, with a search for lower electronic states (133 atoms): 977 s on 16 vCPUs (Intel Xeon).", "optB88-vdW single points on 5 structures in the DFT code, with a search for lower electronic states (133 atoms): 996 s on 16 vCPUs (Intel Xeon).", "HSE06-D3(BJ) single points on 5 structures in the DFT code, with a search for lower electronic states (133 atoms): 14,334 s on 16 vCPUs (Intel Xeon).", "HSE06-D3(BJ) single point of a molecule in the DFT code, with a search for lower electronic states, 2 runs (13 atoms): 27 to 52 s each on 16 vCPUs (AMD EPYC, Intel Xeon).", "rev-vdW-DF2 single points on 4 structures in the DFT code, with a search for lower electronic states (133 atoms): 283 s on 16 vCPUs (AMD EPYC).", "optB88-vdW single points on 4 structures in the DFT code, with a search for lower electronic states (133 atoms): 301 s on 16 vCPUs (AMD EPYC).", "HSE06-D3(BJ) single points on 4 structures in the DFT code, with a search for lower electronic states (133 atoms): 8,787 s on 16 vCPUs (Intel Xeon).", "r²SCAN+rVV10 force constants by finite differences in the DFT code, 19 runs (120 to 133 atoms): 166 to 1,610 s each on 16 vCPUs (AMD EPYC, Intel Xeon).", "r²SCAN+rVV10 force constants by finite differences in the DFT code, 3 runs (2 to 13 atoms): 25 to 541 s each on 8 vCPUs (AMD EPYC, Intel Xeon)."]}